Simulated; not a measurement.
{"formula": "NiIr2", "space_group": "Cm", "property": "electric field gradients and quadrupole couplings", "method": {"name": "r²SCAN", "program": "our DFT code", "known_error": "These runs use our DFT code's usual PAW data, as the ground state did."}, "notes": ["The gradients are for atoms at rest. Vzz is the tensor's principal value of largest size. A coupling is the size of eQVzz/h, for the isotope's tabulated quadrupole moment Q (Stone, IAEA, INDC(NDS)-0833, 2021). A site's number counts its element's sites in the structure's order.", "Spin–orbit coupling is left out, which can move the gradients at and beside Ir. In our tests it moved some heavy elements' by next to nothing, and Bi's in Bi₂Se₃ by over half.", "The gradients are those of the magnetic state, whose order, uneven filling of the orbitals or slight distortion can give a site a gradient or an asymmetry that the structure's symmetry forbids. Where it makes a site's atoms differ, the largest is given. An NQR line leaves out the hyperfine field of that order, which would split it.", "The remaining notes are on the crystal's structure and ground state.", "r²SCAN can give a metal moments that are too large, or that the real one lacks, and can choose the wrong order."], "caution": "Some of these results are doubtful; see the notes after them.", "structure": {"cell": {"a": 9.676, "b": 2.698, "c": 6.297, "beta": 103.99}, "sites": [["Ni", "2a", 0, 0, 0], ["Ni", "2a", 0.3361, 0, 0.6748], ["Ir", "2a", 0.058, 0, 0.6207], ["Ir", "2a", 0.3907, 0, 0.2799], ["Ir", "2a", 0.6679, 0, 0.3378], ["Ir", "2a", 0.7225, 0, 0.9465]], "relaxed_in": "r²SCAN", "starting_structure": "a calculated one from the Alexandria database"}, "values": {"sites": {"Ni1": {"Vzz_1e21_V_per_m2": 1.47, "asymmetry": 0.48, "isotope": "61Ni", "quadrupole_coupling_size_MHz": 5.75, "highest_NQR_line_MHz": 2.98}, "Ni2": {"Vzz_1e21_V_per_m2": -1.35, "asymmetry": 0.38, "isotope": "61Ni", "quadrupole_coupling_size_MHz": 5.28, "highest_NQR_line_MHz": 2.7}, "Ir1": {"Vzz_1e21_V_per_m2": 5.43, "asymmetry": 0.47, "Vzz_axis": "at 45° to its shortest bond (to Ni)", "isotope": "191Ir", "quadrupole_coupling_size_MHz": 107, "highest_NQR_line_MHz": 55.5}, "Ir2": {"Vzz_1e21_V_per_m2": 3.17, "asymmetry": 0.24, "Vzz_axis": "at 51° to its shortest bond (to Ir)", "isotope": "191Ir", "quadrupole_coupling_size_MHz": 62.5, "highest_NQR_line_MHz": 31.6}, "Ir3": {"Vzz_1e21_V_per_m2": -3.71, "asymmetry": 0.92, "Vzz_axis": "at 30° to its shortest bond (to Ir)", "isotope": "191Ir", "quadrupole_coupling_size_MHz": 73.2, "highest_NQR_line_MHz": 41.5}, "Ir4": {"Vzz_1e21_V_per_m2": 5.21, "asymmetry": 0.25, "Vzz_axis": "at 31° to its shortest bond (to Ni)", "isotope": "191Ir", "quadrupole_coupling_size_MHz": 103, "highest_NQR_line_MHz": 51.9}}}, "ground_state": {"method": "r²SCAN", "program": "our DFT code", "energy_above_hull_meV_per_atom": 71, "magnetic_order": "ferromagnetic"}, "notes_on_the_results": {"notes": ["By Löwdin's projections in our DFT code, Ir1's d orbitals hold 7.91 electrons, and dxy + dx²−y² − (dxz + dyz)/2 − dz² is −0.11, with z along the axis of Vzz; Ir3's d orbitals hold 7.89 electrons, and dxy + dx²−y² − (dxz + dyz)/2 − dz² is +0.19, with z along the axis of Vzz; Ir4's d orbitals hold 7.93 electrons, and dxy + dx²−y² − (dxz + dyz)/2 − dz² is −0.11, with z along the axis of Vzz. These counts move charge from anions to cations, so they compare only between sites with like neighbours, and to about 0.03 electron. A positive imbalance makes Vzz more positive, but uneven p orbitals, which aren't counted, often outweigh it.", "The gradient at Ir1, Ir2, Ir3 and Ir4 is less sure than the known error says.", "The gradient at Ni1 and Ni2 is less sure than the known error says. In our repeats of gradients over 0.3 × 10²¹ V/m² that passed our other checks, our DFT code's and VASP's sizes differed by over a quarter at 17 of 48 sites of Ni, against 4% of the sites of most other elements.", "At Ni1 and Ni2, a coarser mesh of k-points may change the gradient by up to a quarter, or by 0.04 × 10²¹ V/m² where it is small.", "Where the asymmetry is near 1, Vzz's sign and axis say little.", "The remaining notes are on the crystal's structure and ground state.", "Another structure of this formula, one from Alexandria in space group Immm, lies 64 meV per atom below the crystal."]}, "run_times": {"this_property": ["Our DFT code, r²SCAN single point with electric field gradients (6 atoms, 5,400 k-points, spin-polarised): 7.0 min on 16 vCPUs (Intel Xeon).", "Our DFT code, r²SCAN single point with electric field gradients on a coarser k-mesh as a check (6 atoms, 2,450 k-points, spin-polarised): 1.9 min on 16 vCPUs (Intel Xeon).", "Our DFT code, r²SCAN single point (6 atoms, 1,152 k-points, spin-polarised): 1.9 min on 16 vCPUs (Intel Xeon).", "Together these used 2.9 vCPU-hours."]}}